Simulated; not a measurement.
{"formula": "Zn2GeS4", "space_group": "I-42m", "property": "Raman spectrum", "method": {"name": "harmonic modes at Γ, from force constants, Born charges and Raman tensors by perturbation theory in r²SCAN, with Placzek's formula for a powder's areas at 532 nm and 300 K, off resonance", "program": "The DFT code, with our own scripts for the modes, their symmetries and their areas", "known_error": "In our tests on 40 insulators, half of 110 measured Raman lines were met within 1.4%, and nine in ten within 7%; the line of largest area was the one that is measured strongest in 8 of 10 crystals (whose spectra we took from memory), and no efficiency was set against a measured one."}, "notes": ["Strongest means of largest area. Widths aren't calculated, and a narrow line may stand taller.", "Only a few kinds of bond are examined in naming a mode's motion, so it may also stretch others.", "Stability away from Γ wasn't calculated.", "The remaining notes are on the crystal's structure and ground state.", "The gap in r²SCAN is typically 20 to 30% too narrow, by our tests."], "caution": "Some of these results are doubtful; see the notes after them.", "values": {"lines_allowed_by_symmetry": 12, "strongest_line_cm-1": 368, "strongest_line_percent_of_area": 41, "strongest_line_efficiency_1e-9_per_cm_per_sr": 810, "total_efficiency_1e-9_per_cm_per_sr": 2000, "lines": [{"frequency_cm-1": 103, "symmetry": "B1", "area_percent_of_strongest": 2, "kinetic_energy_and_motion": "Zn 91%"}, {"frequency_cm-1": 105, "symmetry": "E", "area_percent_of_strongest": 14, "kinetic_energy_and_motion": "Zn 47%, S 44%"}, {"frequency_cm-1": 128, "symmetry": "E", "area_percent_of_strongest": 7, "kinetic_energy_and_motion": "Zn 61%, Ge 25%"}, {"frequency_cm-1": 189, "symmetry": "B2", "area_percent_of_strongest": 6, "kinetic_energy_and_motion": "Ge 49%, S 47%"}, {"frequency_cm-1": 223, "symmetry": "A1", "area_percent_of_strongest": 71, "kinetic_energy_and_motion": "S 100%"}, {"frequency_cm-1": 231, "symmetry": "B2", "area_percent_of_strongest": 1, "kinetic_energy_and_motion": "Zn 56%, S 39%; stretches Zn–S"}, {"frequency_cm-1": 250, "symmetry": "E", "area_percent_of_strongest": 19, "kinetic_energy_and_motion": "S 59%, Zn 34%; stretches Zn–S"}, {"frequency_cm-1": 302, "symmetry": "E", "area_percent_of_strongest": 5, "kinetic_energy_and_motion": "S 73%, Zn 18%; stretches Zn–S"}, {"frequency_cm-1": 345, "symmetry": "B1", "area_percent_of_strongest": 14, "kinetic_energy_and_motion": "S 91%; stretches Zn–S"}, {"frequency_cm-1": 368, "symmetry": "A1", "area_percent_of_strongest": 100, "kinetic_energy_and_motion": "S 100%; stretches Ge–S"}, {"frequency_cm-1": 371, "symmetry": "B2", "area_percent_of_strongest": 4, "kinetic_energy_and_motion": "S 76%, Ge 24%; stretches Ge–S"}, {"frequency_cm-1": 392, "symmetry": "E", "area_percent_of_strongest": 5, "kinetic_energy_and_motion": "S 71%, Ge 29%; stretches Ge–S"}], "optical_modes_by_where_symmetry_allows_them": {"Raman": "2A1 + 2B1", "Raman and infrared": "3B2 + 5E", "neither Raman nor infrared": "A2"}, "mean_electronic_permittivity": 5.45}, "structure": {"cell": {"a": 5.456, "c": 9.988}, "sites": [["Zn", "4d", 0, 0.5, 0.25], ["Ge", "2a", 0, 0, 0], ["S", "8i", 0.2445, 0.2445, 0.1179]], "relaxed_in": "r²SCAN", "starting_structure": "a calculated one from the Materials Project"}, "ground_state": {"method": "r²SCAN", "program": "dft", "energy_above_hull_meV_per_atom": 7, "magnetic_order": "none"}, "notes_on_the_results": {"notes": ["The line at 223 cm⁻¹ is 71% as strong as the strongest, so the calculation's error could make them change places.", "In the vibration at 368 cm⁻¹, with the largest move of an atom taken as 0.1 Å, the first-order changes of length include +0.10 Å for Ge–S (2.22 Å long) and −0.04 Å for Zn–S (2.34 Å long).", "With a least direct gap of only 2.95 eV in r²SCAN, the Raman strengths are rough, and in our test a gap of 1.2 eV gave ZnO the wrong strongest line. They grow fast as a gap narrows, so any error in the gap shows in them, and a laser of 2.33 eV that is near the real gap, or above it, gives other strengths, by resonance.", "Polar modes are given at their transverse frequencies, with only the Raman area that is scattered within about 15 cm⁻¹ of those. Their longitudinal and oblique waves scatter at other frequencies, up to 412 cm⁻¹, and are left out of the lines, the total and the shares."]}, "run_times": {"this_property": ["r²SCAN DFPT Γ-point phonons, permittivity and Born charges with their ground state (7 atoms, 5×5×5 k-mesh, further k-points of its own for the field's response): 72 s on 4 vCPUs (Intel Xeon Platinum 8259CL).", "r²SCAN DFPT Raman tensors and χ⁽²⁾ with their ground state (7 atoms, 5×5×5 k-mesh, 6×6×6 k-mesh for the density and further k-points of its own for the field's response): 77 s on 16 vCPUs (Intel Xeon).", "Together these used 25 vCPU-minutes."]}}